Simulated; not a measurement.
{"formula": "Zr2Ti2BiAs", "space_group": "I4mm", "property": "Bader charges", "method": {"name": "r²SCAN, with Bader's analysis of the density", "program": "our DFT code", "known_error": "In our tests on over 100 crystals, our DFT code's and VASP's mean charges of an element differed by 0.01 e in the median, and by about 0.3 e at most, in perchlorates, where our DFT code's match a calculation with all the electrons."}, "notes": ["A Bader charge is not an oxidation state: in a salt it's usually smaller, and in an alloy it also counts how the atoms share the space.", "Our own script averages the atoms' charges, and gives any maximum of the density on a bond between two like atoms of a non-metal or metalloid to those atoms.", "Electrons between the atoms, as in an electride, count as an atom's unless the density has a maximum there.", "The values leave out spin–orbit coupling."], "caution": "The crystal's structure or ground state is in some doubt; see the notes after the results.", "values": {"mean_charges_e": {"Zr": 1.15, "Ti": 0.7, "Bi": -1.74, "As": -1.96}, "mean_basin_volumes_Å3": {"Zr": 17.4, "Ti": 13.9, "Bi": 30.9, "As": 25.0}}, "structure": {"cell": {"a": 3.907, "c": 15.523}, "sites": [["Zr", "2a", 0, 0, 0], ["Zr", "2a", 0, 0, 0.3628], ["Ti", "4b", 0, 0.5, 0.1641], ["Bi", "2a", 0, 0, 0.8022], ["As", "2a", 0, 0, 0.5432]], "relaxed_in": "r²SCAN", "starting_structure": "a calculated one from the Open Quantum Materials Database"}, "ground_state": {"method": "r²SCAN", "program": "our DFT code", "energy_above_hull_meV_per_atom": 36, "magnetic_order": "antiferromagnetic", "kind_of_order_is_decided_in_this_method": false}, "notes_on_the_results": {"notes": ["The remaining notes are on the crystal's structure and ground state.", "The magnetic order is undecided, since the lowest states are too close to rank with confidence. Only some starts reach its moments, and DFT often gives such a metal moments that the real one lacks, so this one's may not be real.", "In its magnetic order, a distortion strains the crystal by up to 0.3% and shifts atoms by up to 0.01 Å, which is averaged out in the structure that is given."]}, "run_times": {"this_property": ["Our DFT code, r²SCAN single point with Bader charges (12 atoms, 400 k-points, spin-polarised): 2.8 min on 16 vCPUs (AMD EPYC)."]}}